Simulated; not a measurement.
{"formula": "Ba5Bi2OTe", "space_group": "P4/mmm", "property": "Seebeck coefficient against doping and temperature", "of": {"carriers": "electrons"}, "method": {"name": "Boltzmann equation at a constant relaxation time, on HSE06's bands with spin–orbit coupling", "program": "The DFT code and BoltzTraP2 26.3.1", "known_error": "In our tests on 16 doped crystals with gaps under 1 eV in r²SCAN, it missed 66 measured coefficients by 20 μV/K in the median, and nine in ten by under 70. Our tests had bands that were fitted to HSE06's levels at fewer k-points. Our checks add no k-points between the lines that a note describes, so a value can occasionally be off by several times what they show, above all where many bands cross near an edge, as in a supercell."}, "notes": ["The undoped values hang on the gap, and the coefficient above all on the assumption that electrons and holes have the same relaxation time. At 300 K they hold only for a perfect crystal, since a real one's defects can outnumber so few carriers.", "Each mass is that of one parabolic band with as many electrons and the same conductivity or Seebeck coefficient. Those are of the electrons alone, and count the undoped crystal's own among them.", "The values without an axis are for grains of all orientations side by side.", "While one sign of carrier conducts, the coefficient depends on how the relaxation time changes with energy, and not on its length. The second set of values has scattering in proportion to the density of states, which in doped crystals missed measurements by more, nearly always falling short, and sometimes had the wrong sign.", "Doping only moves the Fermi level in the static crystal's bands, which is crude at 10²¹ per cm³. Phonon drag and polarons are left out, and whether the crystal can be so doped or so heated isn't calculated.", "The remaining notes are on the crystal's structure and ground state.", "The ground state's two gaps alone don't show whether spin–orbit coupling has inverted the bands.", "Without spin–orbit coupling, the gap in r²SCAN+rVV10 of a compound of Pb, Bi or Po can be far wider than the real one, as it is in PbTe and Bi₂Te₃.", "With spin–orbit coupling a gap in r²SCAN+rVV10 is usually too narrow, unless the bands are inverted, so it needn't be nearer the real one than the gap without."], "structure": {"cell": {"a": 5.224, "c": 12.808}, "sites": [["Ba", "1a", 0, 0, 0], ["Ba", "2e", 0, 0.5, 0.5], ["Ba", "2h", 0.5, 0.5, 0.2615], ["Bi", "2g", 0, 0, 0.2948], ["O", "1d", 0.5, 0.5, 0.5], ["Te", "1c", 0.5, 0.5, 0]], "relaxed_in": "r²SCAN+rVV10", "starting_structure": "a calculated one from the Alexandria database"}, "values": {"net_doping_per_cm3": [1e+18, 1e+19, 1e+20, 1e+21], "seebeck_coefficient_microvolt_per_K": {"300 K": [-322, -147, -46, null], "600 K": [-337, -238, -107, -73], "900 K": [-18, -274, -171, -102]}, "seebeck_coefficient_with_scattering_by_density_of_states_microvolt_per_K": {"300 K": [-263, -93, -7, null], "600 K": [-266, -166, -24, 18], "900 K": [52, -169, -57, 21]}, "seebeck_coefficient_by_axis_microvolt_per_K": {"a": {"300 K": [-321, -146, -48, null], "600 K": [-330, -238, -105, -74], "900 K": [-1, -268, -167, -103]}, "c": {"300 K": [-334, -157, -19, null], "600 K": [-418, -244, -122, -67], "900 K": [-323, -331, -203, null]}}, "conductivity_over_relaxation_time_1e18_per_ohm_m_s": {"300 K": [0.12, 1.1, 7.4, null], "600 K": [0.11, 0.92, 6.8, 38], "900 K": [0.37, 0.81, 6.0, 35]}, "conductivity_over_relaxation_time_by_axis_1e18_per_ohm_m_s": {"a": {"300 K": [0.17, 1.5, 10, null], "600 K": [0.15, 1.3, 9.4, 48], "900 K": [0.53, 1.1, 8.1, 46]}, "c": {"300 K": [0.029, 0.28, 1.7, null], "600 K": [0.027, 0.24, 1.7, 17], "900 K": [0.06, 0.21, 1.7, 15]}}, "undoped_seebeck_coefficient_microvolt_per_K": {"300 K": 168, "600 K": 99, "900 K": 66}, "undoped_seebeck_coefficient_with_scattering_by_density_of_states_microvolt_per_K": {"300 K": 161, "600 K": 118, "900 K": 114}, "undoped_seebeck_coefficient_by_axis_microvolt_per_K": {"a": {"300 K": 196, "600 K": 119, "900 K": 82}, "c": {"300 K": -473, "600 K": -378, "900 K": -275}}, "undoped_conductivity_over_relaxation_time_1e18_per_ohm_m_s": {"300 K": 0.00053, "600 K": 0.063, "900 K": 0.38}, "undoped_conductivity_over_relaxation_time_by_axis_1e18_per_ohm_m_s": {"a": {"300 K": 0.00076, "600 K": 0.09, "900 K": 0.55}, "c": {"300 K": 6.7e-05, "600 K": 0.0077, "900 K": 0.051}}, "undoped_carriers_of_each_sign_per_cm3": {"300 K": 1700000000000000.0, "600 K": 2.6e+17, "900 K": 1.9e+18}, "fermi_level_above_the_conduction_band_bottom_eV": {"300 K": [-0.03, 0.05, 0.22, null], "600 K": [-0.12, 0.0, 0.19, 0.48], "900 K": [-0.19, -0.07, 0.15, 0.45]}, "conductivity_mass_in_electron_masses": {"300 K": [0.23, 0.26, 0.38, null], "600 K": [0.29, 0.31, 0.41, 0.74], "900 K": [0.37, 0.38, 0.47, 0.8]}, "seebeck_mass_in_electron_masses": {"300 K": [0.26, 0.27, 0.33, null], "600 K": [0.3, 0.31, 0.42, 1.3], "900 K": [0.39, 0.4, 0.53, 1.2]}, "highest_power_factor_over_relaxation_time_1e10_W_per_m_K2_s": {"300 K": 6.6, "600 K": 20, "900 K": 36}, "doping_at_that_power_factor_per_cm3": {"300 K": 9e+20, "600 K": 1e+21, "900 K": 1e+21}, "seebeck_coefficient_at_that_power_factor_microvolt_per_K": {"300 K": -42, "600 K": -73, "900 K": -102}, "with_a_coefficient_of_at_least_100_microvolt_per_K": {"highest_power_factor_over_relaxation_time_1e10_W_per_m_K2_s": {"300 K": 2.4, "600 K": 8.5}, "doping_at_that_power_factor_per_cm3": {"300 K": 1e+19, "600 K": 1e+20}, "seebeck_coefficient_at_that_power_factor_microvolt_per_K": {"300 K": -137, "600 K": -100}}, "gap_of_these_bands_eV": 0.39}, "ground_state": {"method": "r²SCAN+rVV10", "program": "dft", "energy_above_hull_meV_per_atom": 32, "magnetic_order": "none"}, "notes_on_the_results": {"notes": ["HSE06's levels were calculated at every k-point. A rough fit to them, from r²SCAN's bands, served only to choose the first of those k-points.", "The bands have a gap of 0.39 eV, against a gap of 0.25 eV in r²SCAN with spin–orbit coupling.", "The sums count the calculated bands' states within 1.2 eV of the band edges, with BoltzTraP2's limit on the Fermi function's argument (fd._FD_XMAX) set to 60. For the second set, our script finds the mean squared velocity at each energy in bins of 0.005 meV, on up to eight randomly shifted k-meshes.", "BoltzTraP2 interpolated the bands from 176 k-points that symmetry leaves distinct, and misses further points near the edges by about 1 meV. The crystal's lattice planes lie up to 12.8 Å apart, so each k-point near a band edge was put on a line of 16 across the zone, at right angles to those planes. As a check, the sums were repeated with lines of half as many, and with a Fourier series that is smoother from one line to the next, each time with other random shifts. That changes the given tables of Seebeck coefficients and conductivities by 4% or less, with a coefficient's size taken as at least 86 μV/K and at most 500. Any that it changes by over 5%, or doesn't give, is null, as is an axis's coefficient wherever its conductivity is. So is any mass or power factor that rests on one, or itself changes by over 10%, or whose best doping isn't settled.", "The undoped crystal's own electrons and holes change the coefficient by 10 μV/K or more up to 10¹⁸ per cm³ at 600 K and up to 10¹⁹ at 900 K, and the second set's often at heavier doping and lower temperature too. Those values hang on the gap, and on giving electrons and holes the same relaxation time.", "A Seebeck coefficient is also null where the Fermi level would lie over 0.5 eV beyond the gap, which wasn't calculated.", "The highest power factor is sought among the dopings of 10¹⁷ to 10²¹ per cm³ that give the coefficient the carriers' own sign, and leave the Fermi level within 0.5 eV of the gap. At 600 and 900 K it is still rising at one of those limits. At 300 and 600 K its coefficient is under 100 μV/K in size, so the carriers' own conduction of heat would leave a poor thermoelectric."]}, "run_times": {"this_property": ["r²SCAN single point, 2 runs (9 atoms): 10 s (32 k-points) and 13 s (100 k-points) on 4 vCPUs (AMD EPYC).", "r²SCAN single point with band energies, 4 runs (9 atoms, 72 k-points): from 13 s (bands at 6 k-points) to 31 s (bands at 55 k-points) on 4 vCPUs (AMD EPYC), summing to 73 s.", "r²SCAN+SOC single point with band energies, 6 runs (9 atoms, 64 k-points): from 7 s (bands at 3 k-points) to 48 s (bands at 18 k-points) on 16 vCPUs, summing to 1.8 min.", "Gaussian-process model of a hybrid's correction to the bands, 4 runs: 1 s each on 4 vCPUs (Intel Xeon), summing to 4 s.", "HSE06+SOC single point with band energies, 3 runs (9 atoms, 16 k-points, light settings): from 58 s to 88 s (both of those: bands at 12 k-points) on 16 vCPUs, summing to 3.6 min.", "HSE06+SOC single point with band energies, 2 runs (9 atoms, 16 k-points, light settings): 19 min (bands at 87 k-points) and 26 min (bands at 117 k-points) on 16 vCPUs (Intel Xeon).", "BoltzTraP2, band interpolation and Boltzmann transport, 3 runs (9 atoms, 11 bands): from 14 s (176 irreducible k-points) to 15 s (107 irreducible k-points) on 4 vCPUs (AMD EPYC), summing to 43 s.", "Together these used 14 vCPU-hours."]}}